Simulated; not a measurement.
{"formula": "Sr2LuIrO6", "space_group": "P2_1/c", "property": "surface energy and work function", "of": {"face": "(0 1 0)", "termination": "O, with O at 0.13 Å and Sr at 1.16 Å beneath it as cut"}, "method": {"name": "r²SCAN on a slab", "program": "dft", "known_error": "In our r²SCAN tests on four faces of Fe and Ni, work functions were 0.25 to 1.0 eV too low, and Fe's mean surface energy matched measurement; other magnets' are untested."}, "notes": ["The slab was started in the crystal's magnetic order, and no other was tried at the face.", "The surface stress is rough: in our test on one face of a metal, it went from 0.8 to 1.9 N/m with the mesh and the thickness.", "The moments are sizes, for each element's outermost atoms, however deep those lie. Each is within a sphere whose radius is about 0.4 of its atom's shortest bond, so a change in that bond at the face changes the value by that alone.", "The cut breaks 17.2 Sr–O (2.68 to 3.12 Å), 4.3 Ir–O (1.97 Å) and 4.3 Lu–O (2.16 Å) bonds per nm², for the two new faces together.", "The slab is bare and stoichiometric. A learned potential (PET-OMat) chose its cut and starting positions, from which r²SCAN relaxed it. A reconstruction may have been missed, and no other thickness was tried.", "The values leave out spin–orbit coupling.", "The remaining notes are on the crystal's structure and ground state.", "Without a U, r²SCAN can turn an insulating oxide or halide with moments into a metal.", "The magnetic orders were compared without spin–orbit coupling, which is strong on Ir, and can change which is lowest.", "r²SCAN can give a metal moments that are too large, or that the real one lacks, and can choose the wrong order."], "caution": "The crystal's structure or ground state is in some doubt; see the notes after the results.", "values": {"surface_energy_J_per_m2": 1.47, "work_function_eV": 4.78, "tensile_surface_stress_averaged_over_directions_N_per_m": -0.3, "outer_atoms_move_out_from_slab_middle_A": {"O": -0.35}, "moment_within_spheres_of_topmost_atoms_μB": {"Ir": 0.72}, "their_moment_within_spheres_in_the_crystal_μB": {"Ir": 0.85}}, "structure": {"cell": {"a": 5.744, "b": 5.744, "c": 9.919, "beta": 125.1}, "sites": [["Sr", "4e", 0.2566, 0.0278, 0.7511], ["Lu", "2a", 0, 0, 0], ["Ir", "2d", 0.5, 0, 0.5], ["O", "4e", 0.1993, 0.0107, 0.2626], ["O", "4e", 0.2641, 0.7068, 0.0327], ["O", "4e", 0.3287, 0.2301, 0.0338]], "relaxed_in": "r²SCAN", "starting_structure": "a calculated one from the Materials Project", "slab": {"atoms": 40, "thickness_A": 11.5, "surface_cell": {"a": 5.74, "b": 8.12, "gamma": 90.3}}}, "ground_state": {"method": "r²SCAN", "program": "dft", "energy_above_hull_meV_per_atom": 0, "magnetic_order": "ferromagnetic"}, "notes_on_the_results": {"notes": ["Another cut of this face gives 1.52 J/m².", "The remaining notes are on the crystal's structure and ground state.", "The gap depends on the magnetic order: on the k-points of the final runs in r²SCAN, an order with opposed spins at +18.1 meV per Ir has a gap of about 0.3 eV, where the given order has none.", "Spin–orbit coupling takes the ground state's density of states at the Fermi level from 0.32 to 0.24 per eV per atom.", "By the formula's charges, its Ir has four 5d electrons, and in an octahedron spin–orbit coupling usually leaves such an ion with no moment (J = 0). So the real crystal may well have no moments on Ir, and no order of them. In our tests K₂OsBr₆ and Ba₂YIrO₆ kept their moments even with the coupling, though both are really non-magnetic (Warzanowski et al., doi:10.1103/PhysRevB.108.125120, 2023; and Hammerath et al., arXiv:1707.06027, 2017)."]}, "run_times": {"this_property": ["The learned potential PET-OMat, first guess at the structure, which DFT may not use (20 atoms): 8 s on 4 vCPUs (AMD EPYC).", "The learned potential PET-OMat, screening and relaxations of candidate slabs, 3 runs (at most 96 atoms): from 2.2 min (1 face) to 11 min (14 faces) on 16 vCPUs (AMD EPYC), summing to 16 min.", "r²SCAN relaxation in a fixed cell, 4 runs (40 atoms, spin-polarised, cell with vacuum): from 2.6 min (35 k-points, 7 steps) to 5.1 min (49 k-points, 10 steps) on 16 vCPUs (AMD EPYC), summing to 15 min.", "r²SCAN single point, 7 runs (spin-polarised): from 70 s (20 atoms, 800 k-points) to 6.4 min (40 atoms, 70 k-points, cell with vacuum) on 16 vCPUs, summing to 22 min.", "Together these used 14 vCPU-hours.", "These runs were for 4 cuts of its faces together."]}}